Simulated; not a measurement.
{"material": "Na(110) on TaN(10−10) (tungsten carbide structure)", "family": "metal films on conducting carbides and nitrides", "design": {"metal": "Na(110)", "substrate": "theta-TaN(10-10)"}, "interface": "Na(110) on TaN(10−10) (tungsten carbide structure)", "metal_structure": "bcc", "model": "A clean film on a clean face, at 0 K. It is strained to a common cell with at least six of its atoms to a layer, and never to a smaller one or a multiple of that, even where the two lattices match, so it usually meets the face at many different sites. The work of adhesion is the work to part them, or twice the metal's surface energy if that is less. The contact angle follows from it by the Young–Dupré equation.", "method": "r²SCAN+rVV10 with PAW at 450 eV, in the DFT code. The learned potential PET-MAD searched for the face's reconstruction and the film's placing, and DFT relaxed the lowest that it found, with the ceramic's lower half held and the film's outer layers rigid. There is no dipole correction. Each material's crystal and surface energy, and an insulator's band edges, were calculated once beforehand, and aren't among this design's timed runs.", "check_against_measurements": {"summary": "The work of adhesion was compared with published wetting, mostly read at second hand (Samsonov 1980, Xiao 1996, Nicholas 1998, Frage 2002, and others). Nearly all is of liquid drops, whose works were divided by 0.78, the median ratio of the liquids' measured tensions to the calculated surface energies. Only six pairs on these crystals were scored, too few for a verdict. Changes between Ag, Cu, Co and Ni on TiN were 0.89 J/m² off, against 1.68 for predicting none. The one change of substrate was 2.7 J/m² off, against a single doubtful angle for Co on ZrN, so the least change is supported only for a change of metal. On TiN and TiC, Ag, Cu, Co and Sn came out 0.5 to 1.2 J/m² too high. Pairs that reacted in the laboratory or were disputed were left out, though some are allowed here, such as Co on TiC. The angle was not scored, and the height is unchecked. Those six are all on the rock salt structure. Two that were found later, Cu on Mo₂C and Ag on Ti₂SnC, were missed by 0.1 and 0.2 J/m². The second was calculated to wet fully, so its value is just twice silver's surface energy. The other structures are unchecked, as are films of Sb, Bi and compounds.", "properties": {"work of adhesion": {"bar": "missed, with an error in a change of 1.30 J/m² where at most 0.45 was allowed, on 4 independent changes where 8 were needed", "least_change_taken_as_resolved": "1.5 J/m²"}}}, "work_of_adhesion_J_per_m2": 0.53, "work_to_part_J_per_m2": 1.34, "work_to_part_before_sides_relax_J_per_m2": 1.49, "work_to_part_by_PET_MAD_J_per_m2": 1.07, "given_back_as_sides_relax_J_per_m2": {"film": 0.0, "ceramic": 0.15}, "contact_angle_degrees": 0, "metal_surface_energy_J_per_m2": 0.26, "ceramic_surface_energy_mean_of_both_faces_J_per_m2": 2.44, "first_layer_above_highest_ceramic_atom_angstrom": 2.26, "first_layer_to_nearest_ceramic_atom": {"Na–Ta": {"least_angstrom": 3.23, "mean_angstrom": 3.4, "film_atoms": 7, "film_atoms_near_the_least": 6, "near_means_within_angstrom": 0.35}, "Na–N": {"least_angstrom": 2.37, "mean_angstrom": 2.44, "film_atoms": 7, "film_atoms_near_the_least": 7, "near_means_within_angstrom": 0.35}}, "in_the_top_angstrom_of_a_cell_of_the_bare_face": "1 N and 1 Ta", "area_angstrom2": 84.4, "film_principal_strains": [-0.0156, -0.0225], "angle_as_laid_between_film_shortest_in_plane_bond_and_face_shortest_repeat_degrees": 54.9, "k_mesh": [5, 2, 1], "crystals": ["TaN is indexed in P-6m2, with a = 2.930 Å, c = 2.880 Å, as DFT relaxed it. It started from the Crystallography Open Database's entry 1538016, which PET-MAD relaxed first."], "structure_relaxed_by_PET_MAD": {"cell_angstrom": [[-5.86, 0.0, 0.0], [2.93, -14.4, 0.0], [0.0, 0.0, 30.965]], "elements": ["Ta", "Ta", "Ta", "Ta", "Ta", "Ta", "Ta", "Ta", "Ta", "Ta", "N", "N", "N", "N", "N", "N", "N", "N", "N", "N", "Ta", "Ta", "Ta", "Ta", "Ta", "Ta", "Ta", "Ta", "Ta", "Ta", "N", "N", "N", "N", "N", "N", "N", "N", "N", "N", "Ta", "Ta", "Ta", "Ta", "Ta", "Ta", "Ta", "Ta", "Ta", "Ta", "N", "N", "N", "N", "N", "N", "N", "N", "N", "N", "Ta", "Ta", "Ta", "Ta", "Ta", "Ta", "Ta", "Ta", "Ta", "Ta", "N", "N", "N", "N", "N", "N", "N", "N", "N", "N", "Na", "Na", "Na", "Na", "Na", "Na", "Na", "Na", "Na", "Na", "Na", "Na", "Na", "Na", "Na", "Na", "Na", "Na", "Na", "Na", "Na", "Na", "Na", "Na", "Na", "Na", "Na", "Na"], "positions_angstrom": [[-1.488, -12.977, 5.958], [1.441, -12.977, 5.958], [-1.488, -10.097, 5.958], [1.441, -10.097, 5.958], [-1.488, -7.217, 5.958], [1.441, -7.217, 5.958], [-1.488, -4.337, 5.958], [-4.418, -4.337, 5.958], [-1.488, -1.457, 5.958], [-4.418, -1.457, 5.958], [-0.025, -11.538, 5.5], [-2.955, -11.538, 5.5], [-0.025, -8.658, 5.5], [-2.955, -8.658, 5.5], [-0.025, -5.778, 5.5], [-2.955, -5.778, 5.5], [-0.025, -2.898, 5.5], [-2.955, -2.898, 5.5], [-0.025, -0.018, 5.5], [-2.955, -0.018, 5.5], [0.0, -11.521, 8.303], [-2.93, -11.521, 8.303], [0.0, -8.641, 8.303], [-2.93, -8.641, 8.303], [0.0, -5.761, 8.303], [-2.93, -5.761, 8.303], [0.0, -2.881, 8.303], [-2.93, -2.881, 8.303], [0.0, -0.001, 8.303], [-2.93, -0.001, 8.303], [-1.465, -10.08, 9.175], [1.465, -10.08, 9.175], [-1.465, -7.2, 9.175], [1.465, -7.2, 9.175], [-1.465, -4.32, 9.175], [-4.395, -4.32, 9.175], [-1.465, -1.44, 9.175], [-4.395, -1.44, 9.175], [1.465, -12.96, 9.175], [-1.465, -12.96, 9.175], [-1.463, -11.52, 10.858], [1.467, -11.519, 10.859], [-1.463, -8.64, 10.857], [1.467, -8.64, 10.857], [-1.463, -5.76, 10.858], [-4.393, -5.761, 10.859], [-1.463, -2.88, 10.857], [-4.393, -2.88, 10.857], [-1.463, -0.0, 10.858], [-4.393, 0.001, 10.857], [0.0, -10.082, 11.698], [-2.927, -10.082, 11.699], [-0.0, -7.201, 11.698], [-2.926, -7.201, 11.699], [0.004, -4.322, 11.698], [-2.931, -4.322, 11.698], [0.002, -1.441, 11.698], [-2.928, -1.441, 11.697], [-2.931, -12.961, 11.699], [0.004, -12.961, 11.698], [-0.001, -11.521, 13.435], [-2.929, -11.52, 13.436], [0.004, -8.64, 13.431], [-2.933, -8.639, 13.429], [-0.001, -5.759, 13.435], [-2.929, -5.759, 13.436], [-0.003, -2.88, 13.43], [-2.927, -2.879, 13.431], [-5.857, 0.0, 13.432], [-2.933, 0.001, 13.43], [-1.465, -10.081, 14.154], [1.466, -10.078, 14.124], [-1.465, -7.204, 14.158], [1.466, -7.205, 14.119], [-1.464, -4.32, 14.109], [-4.396, -4.318, 14.164], [-1.464, -1.443, 14.136], [-4.394, -1.441, 14.141], [1.464, -12.966, 14.168], [-1.465, -12.963, 14.107], [-4.435, -2.619, 16.318], [-7.363, -4.625, 16.414], [-4.443, -6.622, 16.401], [-7.379, -8.695, 16.318], [-4.434, -10.809, 16.385], [-7.35, -12.801, 16.42], [-7.36, -0.362, 16.325], [-4.688, -0.481, 19.428], [-7.616, -2.519, 19.419], [-4.693, -4.583, 19.474], [-7.624, -6.654, 19.46], [-4.692, -8.704, 19.433], [-7.624, -10.75, 19.452], [-4.695, -12.817, 19.482], [-4.85, -2.532, 22.488], [-7.78, -4.589, 22.488], [-4.85, -6.646, 22.488], [-7.78, -8.703, 22.488], [-4.85, -10.76, 22.488], [-7.78, -12.817, 22.488], [-7.78, -0.474, 22.488], [-4.85, -0.474, 25.465], [-7.78, -2.532, 25.465], [-4.85, -4.589, 25.465], [-7.78, -6.646, 25.465], [-4.85, -8.703, 25.465], [-7.78, -10.76, 25.465], [-4.85, -12.817, 25.465]]}, "structure_relaxed_by_DFT": {"cell_angstrom": [[-5.86, 0.0, 0.0], [2.93, -14.4, 0.0], [0.0, 0.0, 30.965]], "elements": ["Ta", "Ta", "Ta", "Ta", "Ta", "Ta", "Ta", "Ta", "Ta", "Ta", "N", "N", "N", "N", "N", "N", "N", "N", "N", "N", "Ta", "Ta", "Ta", "Ta", "Ta", "Ta", "Ta", "Ta", "Ta", "Ta", "N", "N", "N", "N", "N", "N", "N", "N", "N", "N", "Ta", "Ta", "Ta", "Ta", "Ta", "Ta", "Ta", "Ta", "Ta", "Ta", "N", "N", "N", "N", "N", "N", "N", "N", "N", "N", "Ta", "Ta", "Ta", "Ta", "Ta", "Ta", "Ta", "Ta", "Ta", "Ta", "N", "N", "N", "N", "N", "N", "N", "N", "N", "N", "Na", "Na", "Na", "Na", "Na", "Na", "Na", "Na", "Na", "Na", "Na", "Na", "Na", "Na", "Na", "Na", "Na", "Na", "Na", "Na", "Na", "Na", "Na", "Na", "Na", "Na", "Na", "Na"], "positions_angstrom": [[-1.488, -12.977, 5.958], [1.441, -12.977, 5.958], [-1.488, -10.097, 5.958], [1.441, -10.097, 5.958], [-1.488, -7.217, 5.958], [1.441, -7.217, 5.958], [-1.488, -4.337, 5.958], [-4.418, -4.337, 5.958], [-1.488, -1.457, 5.958], [-4.418, -1.457, 5.958], [-0.025, -11.538, 5.5], [-2.955, -11.538, 5.5], [-0.025, -8.658, 5.5], [-2.955, -8.658, 5.5], [-0.025, -5.778, 5.5], [-2.955, -5.778, 5.5], [-0.025, -2.898, 5.5], [-2.955, -2.898, 5.5], [-0.025, -0.018, 5.5], [-2.955, -0.018, 5.5], [0.0, -11.521, 8.303], [-2.93, -11.521, 8.303], [0.0, -8.641, 8.303], [-2.93, -8.641, 8.303], [0.0, -5.761, 8.303], [-2.93, -5.761, 8.303], [0.0, -2.881, 8.303], [-2.93, -2.881, 8.303], [0.0, -0.001, 8.303], [-2.93, -0.001, 8.303], [-1.465, -10.08, 9.175], [1.465, -10.08, 9.175], [-1.465, -7.2, 9.175], [1.465, -7.2, 9.175], [-1.465, -4.32, 9.175], [-4.395, -4.32, 9.175], [-1.465, -1.44, 9.175], [-4.395, -1.44, 9.175], [1.465, -12.96, 9.175], [-1.465, -12.96, 9.175], [-1.464, -11.52, 10.86], [1.466, -11.52, 10.86], [-1.464, -8.64, 10.859], [1.465, -8.64, 10.859], [-1.464, -5.76, 10.861], [-4.394, -5.76, 10.861], [-1.464, -2.88, 10.859], [-4.394, -2.88, 10.859], [-1.464, 0.0, 10.859], [-4.394, 0.0, 10.859], [-0.001, -10.08, 11.704], [-2.929, -10.08, 11.703], [-0.001, -7.199, 11.704], [-2.929, -7.199, 11.704], [0.002, -4.32, 11.704], [-2.931, -4.32, 11.705], [0.0, -1.439, 11.702], [-2.93, -1.44, 11.702], [-2.931, -12.959, 11.704], [0.002, -12.959, 11.704], [-0.002, -11.52, 13.413], [-2.928, -11.52, 13.413], [0.004, -8.64, 13.406], [-2.935, -8.64, 13.407], [-0.001, -5.759, 13.415], [-2.929, -5.759, 13.415], [-0.004, -2.879, 13.407], [-2.926, -2.879, 13.407], [-5.857, 0.0, 13.409], [-2.934, 0.0, 13.408], [-1.466, -10.073, 14.118], [1.464, -10.082, 14.099], [-1.466, -7.207, 14.122], [1.464, -7.199, 14.097], [-1.466, -4.319, 14.094], [-4.395, -4.313, 14.127], [-1.466, -1.436, 14.104], [-4.395, -1.444, 14.108], [1.464, -12.964, 14.129], [-1.466, -12.96, 14.093], [-4.418, -2.589, 16.318], [-7.352, -4.575, 16.455], [-4.42, -6.635, 16.426], [-7.346, -8.692, 16.298], [-4.419, -10.792, 16.401], [-7.351, -12.824, 16.457], [-7.348, -0.423, 16.341], [-4.689, -0.494, 19.403], [-7.618, -2.514, 19.404], [-4.681, -4.579, 19.417], [-7.611, -6.661, 19.406], [-4.685, -8.708, 19.406], [-7.613, -10.745, 19.406], [-4.684, -12.824, 19.415], [-4.844, -2.531, 22.459], [-7.774, -4.588, 22.459], [-4.844, -6.646, 22.459], [-7.774, -8.703, 22.459], [-4.844, -10.76, 22.459], [-7.774, -12.817, 22.459], [-7.774, -0.474, 22.459], [-4.844, -0.474, 25.436], [-7.774, -2.531, 25.436], [-4.844, -4.588, 25.436], [-7.774, -6.646, 25.436], [-4.844, -8.703, 25.436], [-7.774, -10.76, 25.436], [-4.844, -12.817, 25.436]]}, "work_of_adhesion_is_capped": "The calculated work to part is larger than the metal's own work of cohesion, so the work of adhesion is the latter. The work to part is the interface's, and a margin of under about 0.1 J/m² doesn't settle which would break first.", "run_times": ["search of a film's placings with PET-MAD (108 atoms): 103 s on 16 vCPUs (AMD EPYC).", "r²SCAN+rVV10 relaxation of a slab, 5 runs (28 to 108 atoms): 12 to 197 s each on 16 vCPUs (AMD EPYC, Intel Xeon)."]}